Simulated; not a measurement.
{"formula": "C9H6O4", "space_group": "P2_1/c", "property": "relaxed structure and formation energy", "method": {"name": "r²SCAN+rVV10", "program": "dft", "known_error": "On molecular and organic crystals with hydrogen in our tests, none with a Hubbard U, it put 14 formation energies 0.1 eV per atom below their measured enthalpies, and made volumes 5% too small, on average. Its competing phases and elements may have used any of our builds. Put on one zero, their energies agreed within 0.13 meV per atom in nine of ten, but about one magnetic run in fifty ended in another state."}, "notes": ["A learned potential took the relaxation's first steps, and DFT finished it. No distortion of lower symmetry was looked for, except any that an order of spins or orbitals brings, so the crystal may be unstable against one.", "The hull is built from a list of measured and predicted phases of these elements, in the same method. Most of those were relaxed by a learned potential and then loosely by DFT, which in a few left the potential's cell as it was.", "The formation energy leaves out zero-point energy, which matters with so much hydrogen.", "The cohesive energy is relative to free atoms, and not to free molecules.", "An organic compound can lie far above the hull and still keep, since its bonds change only over high barriers.", "The groups are judged by their atoms' distances, and leave out bonds to metals.", "A label such as C1 counts that element's sites, in the structure's order.", "The formation energy is relative to graphite, H₂ molecules and O₂ molecules.", "Our list of phases has no other structure of this formula, so none was compared.", "In a crystal of molecules, the gap in r²SCAN+rVV10 was typically 35 to 45% narrower than by G₀W₀ in our tests."], "structure": {"cell": {"a": 6.722, "b": 12.223, "c": 9.068, "beta": 111.35}, "sites": [["C", "4e", -0.0149, 0.1469, 0.1045], ["C", "4e", 0.1112, 0.0313, 0.3093], ["C", "4e", 0.1587, 0.5586, 0.9057], ["C", "4e", 0.1874, 0.1361, 0.363], ["C", "4e", 0.2852, 0.5361, 0.0635], ["C", "4e", 0.313, 0.1586, 0.5181], ["C", "4e", 0.3597, 0.612, 0.1957], ["C", "4e", 0.3586, 0.0678, 0.6183], ["C", "4e", 0.4838, 0.0598, 0.7917], ["H", "4e", 0.0454, 0.1539, 0.0083], ["H", "4e", 0.1025, 0.6397, 0.8629], ["H", "4e", 0.1779, 0.6779, 0.4293], ["H", "4e", 0.3754, 0.2392, 0.5592], ["H", "4e", 0.3505, 0.5855, 0.6755], ["H", "4e", 0.412, 0.1046, 0.8641], ["O", "4e", -0.0081, 0.0347, 0.1517], ["O", "4e", 0.1222, 0.2073, 0.2399], ["O", "4e", 0.3278, 0.7094, 0.2012], ["O", "4e", 0.4809, 0.5555, 0.328]], "relaxed_in": "r²SCAN+rVV10", "before_relaxation": {"source": "a measured one from the Crystallography Open Database", "space_group": "P2_1/c", "cell": {"a": 7.13, "b": 12.346, "c": 9.295, "beta": 112.73}, "sites": [["C", "4e", 0.0168, 0.1402, 0.11], ["C", "4e", 0.1189, 0.0268, 0.3135], ["C", "4e", 0.1593, 0.5624, 0.9065], ["C", "4e", 0.1948, 0.1289, 0.3674], ["C", "4e", 0.2795, 0.5411, 0.0639], ["C", "4e", 0.3138, 0.1497, 0.5208], ["C", "4e", 0.3477, 0.6179, 0.1922], ["C", "4e", 0.3528, 0.0595, 0.6186], ["C", "4e", 0.4717, 0.0511, 0.7913], ["H", "4e", 0.0762, 0.144, 0.0346], ["H", "4e", 0.1116, 0.6311, 0.8693], ["H", "4e", 0.1252, 0.6707, 0.4404], ["H", "4e", 0.3643, 0.2182, 0.5566], ["H", "4e", 0.389, 0.5747, 0.6813], ["H", "4e", 0.41, 0.0946, 0.8482], ["O", "4e", 0.0037, 0.0321, 0.1558], ["O", "4e", 0.134, 0.2013, 0.2468], ["O", "4e", 0.3187, 0.7134, 0.1962], ["O", "4e", 0.4636, 0.5629, 0.3248]]}}, "values": {"formation_energy_eV_per_atom": -0.344, "energy_above_hull_meV_per_atom": 270, "cohesive_energy_eV_per_atom": 5.33, "band_gap_eV": 2.93, "gap_is_direct": true, "least_direct_gap_eV": 2.93, "density_g_per_cm3": 1.71, "volume_Å3_per_atom": 9.13, "magnetic_order": "none", "covalent_groups_of_non_metals_per_formula_unit": {"C9H6O4": 1}, "dimensions_of_bonding": 0, "is_polar": false, "nearest_neighbours_Å": {"C–H": 1.08, "C–O": 1.21, "C–C": 1.37}, "neighbours": {"C1": "2 H at 1.09 Å (112° apart) and 2 O at 1.43 and 1.44 Å (O–C–O 107°)", "C2 and C4": "1 O at 1.36 Å and 2 C at 1.37 to 1.40 Å", "C3 and C6": "1 H at 1.08 Å and 2 C at 1.37 to 1.40 Å (C–C–C 114°)", "C5 and C8": "3 C at 1.39 to 1.49 Å", "C7": "2 O at 1.21 and 1.37 Å and 1 C at 1.45 Å", "C9": "2 H at 1.09 Å (109° apart), 1 O at 1.45 Å and 1 C at 1.49 Å (O–C–C 105°)", "H1, H2, H3, H4, H5 and H6": "1 C at 1.08 to 1.09 Å", "O1, O2 and O4": "2 C at 1.36 to 1.45 Å (107 to 110° apart)", "O3": "1 C at 1.21 Å"}, "lowest_mixture_of_other_formulas": [{"formula": "H2O", "space_group": "R-3", "share_of_atoms": 0.474, "formation_energy_eV_per_atom": -1.067, "structure_is_from": "the Materials Project"}, {"formula": "C", "share_of_atoms": 0.447}, {"formula": "CO2", "space_group": "Pa-3", "share_of_atoms": 0.079, "formation_energy_eV_per_atom": -1.384, "structure_is_from": "the Materials Project"}], "energy_above_that_mixture_meV_per_atom": 270}, "measured": ["Measured at 298 K: a = 7.130 Å, b = 12.346 Å, c = 9.295 Å and β = 112.73° (Mahendar and Satyanarayana, The Journal of organic chemistry, 2016; COD 4037062). The relaxed volume is 8.1% smaller. In the measured cell, the relaxed fractional coordinates put every atom but H within 0.23 Å of its measured place, and every H within 0.44 Å. A measured place of H is often rough, above all where it was found with X-rays, which hardly see H and put it too near the atom that it is bonded to."], "notes_on_the_results": {"notes": ["Its volume ends 8% smaller than in the measured structure from which it began. The calculation leaves out thermal and zero-point expansion.", "The strongest bonds, judged by their lengths, form separate C₉H₆O₄ groups, and the shortest contact between those is H–H at 2.32 Å. Between atoms other than H it is O–O at 2.92 Å.", "No moments survive from a start with parallel spins.", "The band gap is direct, at Γ. The valence bands are as high at a point near k = (0, 0, 0.27), to within 0.01 eV. Here k is in the reciprocal axes of the conventional cell."]}, "run_times": {"relaxation_and_ground_state": ["The learned potential PET-MAD, first guess at the structure, which DFT may not use (76 atoms): 1.7 min on 4 vCPUs (AMD EPYC).", "r²SCAN+rVV10 single point (76 atoms, 12 k-points, spin-polarised): 45 s on 16 vCPUs (Intel Xeon).", "r²SCAN+rVV10 relaxation, 3 runs (76 atoms): from 26 s (60 k-points, 2 steps) to 83 s (12 k-points, 16 steps) on 16 vCPUs (Intel Xeon), summing to 2.4 min.", "r²SCAN+rVV10 single point with band energies, 2 runs (76 atoms, 20 k-points): 39 s (bands at 68 k-points) and 42 s (bands at 16 k-points) on 16 vCPUs.", "Together these used 78 vCPU-minutes."]}}